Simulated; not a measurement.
{"formula": "ScGa2", "space_group": "Imma", "property": "relaxed structure and formation energy", "method": {"name": "r²SCAN", "program": "dft", "known_error": "On alloys and other crystals with few anions or none in our tests, it missed measured formation enthalpies by 0.05 eV per atom and volumes by 1.5% on average."}, "notes": ["A learned potential took the relaxation's first steps, and DFT finished it. No distortion of lower symmetry was looked for, except any that an order of spins or orbitals brings, so the crystal may be unstable against one.", "The hull is built from a list of measured and predicted phases of these elements, in the same method. Most of those were relaxed by a learned potential and then loosely by DFT, which in a few left the potential's cell as it was.", "In our tests the cohesive energies of 22 transition metals missed by 0.4 eV per atom on average, and a compound carries its elements' errors in proportion.", "The states at the Fermi level are averaged over about 0.1 eV."], "values": {"formation_energy_eV_per_atom": -0.625, "energy_above_hull_meV_per_atom": 0, "cohesive_energy_eV_per_atom": 3.86, "band_gap_eV": 0.0, "states_at_fermi_level_per_eV_per_atom": 0.51, "unenhanced_sommerfeld_coefficient_mJ_per_K2_per_mol_of_atoms": 1.21, "density_g_per_cm3": 5.77, "volume_Å3_per_atom": 17.7, "magnetic_order": "none", "dimensions_of_bonding": 3, "is_polar": false, "nearest_neighbours_Å": {"Ga–Ga": 2.5, "Sc–Ga": 2.93}, "neighbours": {"Sc": "12 Ga (10 at 2.93 to 2.99 and 2 at 3.46 Å) and 4 Sc (2 at 3.45 and 2 at 3.59 Å)", "Ga": "4 Ga (2 at 2.50, 1 at 2.57 and 1 at 2.68 Å) and 6 Sc (5 at 2.93 to 2.99 and 1 at 3.46 Å)"}, "lowest_mixture_of_other_formulas": [{"formula": "Sc3Ga5", "space_group": "Pnma", "share_of_atoms": 0.667, "formation_energy_eV_per_atom": -0.655, "structure_is_from": "the Materials Project"}, {"formula": "ScGa3", "space_group": "Pm-3m", "share_of_atoms": 0.333, "formation_energy_eV_per_atom": -0.513, "structure_is_from": "the Materials Project"}], "energy_above_that_mixture_meV_per_atom": -17}, "measured": ["Measured at an unlisted temperature: a = 4.140 Å, b = 6.614 Å and c = 7.914 Å (Dopovidi Akademii Nauk Ukrains'koi RSR, Seriya A: Fiziko-Matematichni Ta Tekhnichni Nauki 42, 91, 1980; COD 1523235). The relaxed volume is 2.0% smaller. In the measured cell, the relaxed fractional coordinates put every atom within 0.05 Å of its measured place.", "Measured: volume 18.06 Å³/atom (diffraction)."], "structure": {"cell": {"a": 4.072, "b": 6.608, "c": 7.895}, "sites": [["Sc", "4e", 0, 0.25, 0.0624], ["Ga", "8h", 0, 0.0473, 0.6581]], "relaxed_in": "r²SCAN", "before_relaxation": {"source": "a measured one from the Crystallography Open Database", "space_group": "Imma", "cell": {"a": 4.14, "b": 6.614, "c": 7.914}, "sites": [["Sc", "4e", 0, 0.25, 0.057], ["Ga", "8h", 0, 0.043, 0.659]]}}, "notes_on_the_results": {"notes": ["The formation energy is relative to hcp Sc (ferromagnetic in r²SCAN, unlike the real metal; the moments lower it by about 40 meV per atom) and α-Ga.", "Learned potentials relaxed some other structures of this formula and put them higher, and DFT didn't calculate them, so one may still be lower. The nearest are in space groups P6/mmm and Cmmm, and are estimated to lie about 20 and 50 meV per atom higher.", "The relaxed crystal is itself among the listed phases, one from the Materials Project, and the Materials Project or the COD lists a sample in its space group.", "No lower state came from starting with parallel or opposed spins."]}, "run_times": {"relaxation_and_ground_state": ["r²SCAN single point, 10 runs: from 4 s (6 atoms, 288 k-points, light settings) to 54 s (6 atoms, 288 k-points, spin-polarised, light settings) on 4 vCPUs, summing to 3.9 min.", "r²SCAN single point, 2 runs (12 atoms, 180 k-points, spin-polarised, light settings): 23 to 29 s each on 16 vCPUs (Intel Xeon).", "r²SCAN relaxation (6 atoms, 360 k-points, 6 steps): 68 s on 4 vCPUs (Intel Xeon Platinum 8375C).", "r²SCAN single point with band energies (6 atoms, 500 k-points, bands at 356 k-points): 18 s on 4 vCPUs (Intel Xeon 6975P-C).", "Together these used 35 vCPU-minutes."]}}